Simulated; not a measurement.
{"formula": "ScPd4In3", "space_group": "I4/mmm", "property": "Bader charges", "method": {"name": "r²SCAN, with Bader's analysis of the density", "program": "our DFT code", "known_error": "In our tests on over 100 crystals, our DFT code's and VASP's mean charges of an element differed by 0.01 e in the median, and by about 0.3 e at most, in perchlorates, where our DFT code's match a calculation with all the electrons."}, "notes": ["Sites are numbered by element in the order of the structure's list, and are given only where an element's atoms differ by 0.05 e or more.", "A Bader charge is not an oxidation state: in a salt it's usually smaller, and in an alloy it also counts how the atoms share the space.", "Our own script averages the atoms' charges, and gives any maximum of the density on a bond between two like atoms of a non-metal or metalloid to those atoms.", "Electrons between the atoms, as in an electride, count as an atom's unless the density has a maximum there."], "structure": {"cell": {"a": 4.592, "c": 13.229}, "sites": [["Sc", "2a", 0, 0, 0], ["Pd", "8g", 0, 0.5, 0.125], ["In", "2b", 0, 0, 0.5], ["In", "4e", 0, 0, 0.2504]], "relaxed_in": "r²SCAN", "starting_structure": "a calculated one from the Alexandria database"}, "values": {"mean_charges_e": {"Sc": 1.64, "Pd": -0.79, "In": 0.51}, "charges_of_unlike_sites_e": {"In1": 0.42, "In2": 0.56}, "mean_basin_volumes_Å3": {"Sc": 10.5, "Pd": 19.6, "In": 16.8}}, "ground_state": {"method": "r²SCAN", "program": "our DFT code", "energy_above_hull_meV_per_atom": 0, "magnetic_order": "none"}, "run_times": {"this_property": ["Our DFT code, r²SCAN single point with Bader charges (8 atoms, 800 k-points): 12 s on 4 vCPUs (AMD EPYC)."]}}